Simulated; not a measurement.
{"formula": "Sc4NiRu", "space_group": "P4/mmm", "property": "orbital make-up of the electronic states", "method": {"name": "r²SCAN, with Löwdin's projections of the states", "program": "our DFT code", "known_error": "In our tests on 61 crystals, our DFT code and VASP agreed within 0.05 eV on a centre and 1 point on a share nine times in ten, but another choice of orbitals often changes a share by 10 to 60% of itself, and typically moves a centre by 0.1 eV, or by 0.3 for an early metal's d and 0.7 for a metal's p."}, "notes": ["Our DFT code projects the states on free atoms' orbitals, made orthogonal by Löwdin's method, and our own script averages over energy, so counts and shares are approximate.", "A shell's centre is the mean energy of the middle 80% of its filled states, over all its element's atoms, and its marks are the means around their 10% and 90% points. Its count includes its share of the bonds, so a formally empty shell has one too.", "Energies are from the Fermi level, and states are counted down to −12 eV, or −17 for Sc 3d. A shell may have gaps between its marks, so its centre is a mean and needn't be a level. Weight in a distant band can pull a mark far out, and the centre too.", "Densities of states are of both spins, and are converged to about 5%, except beside narrow peaks and in dips. Those at the Fermi level are averaged over about 0.1 eV, so beside a steep edge they take in its tail.", "The rest of the states lies in shells that aren't named, such as most elements' outer s, or in no orbital, as between the atoms. Most metals' empty p shells aren't projected on, so their neighbours' counts and shares take in part of that weight.", "The d shell of Sc is wide enough to take in part of the neighbours' states, so its weight in the filled states and at the Fermi level can be too high."], "caution": "The crystal's structure or ground state is in some doubt; see the notes after the results.", "values": {"filled_shells": {"Sc 3d": {"electrons_per_atom": 1.8, "centre_eV": -1.77, "lower_mark_eV": -3.3, "upper_mark_eV": -0.3}, "Ni 3d": {"electrons_per_atom": 8.9, "centre_eV": -2.24, "lower_mark_eV": -2.9, "upper_mark_eV": -1.2}, "Ru 4d": {"electrons_per_atom": 7.5, "centre_eV": -2.31, "lower_mark_eV": -3.4, "upper_mark_eV": -1.3}}, "states_at_the_fermi_level_per_eV_per_atom": 0.47, "mean_states_per_eV_per_atom_in_ranges_from_the_fermi_level": {"−1.5 to 0 eV": 0.75, "−0.3 to 0 eV": 0.71, "0 to 0.3 eV": 0.55, "0 to 1.5 eV": 1.16}, "shares_at_the_fermi_level_percent": {"Sc 3d": 59, "Ni 3d": 16, "Ru 4d": 3, "the rest": 22}, "states_at_the_fermi_level_per_eV_per_atom_of_its_element": {"Sc 3d": 0.42, "Ni 3d": 0.46, "Ru 4d": 0.097}}, "structure": {"cell": {"a": 3.196, "c": 11.513}, "sites": [["Sc", "2g", 0, 0, 0.3671], ["Sc", "2h", 0.5, 0.5, 0.1305], ["Ni", "1a", 0, 0, 0], ["Ru", "1d", 0.5, 0.5, 0.5]], "relaxed_in": "r²SCAN", "starting_structure": "a calculated one from the Alexandria database"}, "ground_state": {"method": "r²SCAN", "program": "our DFT code", "energy_above_hull_meV_per_atom": 37, "magnetic_order": "antiferromagnetic"}, "notes_on_the_results": {"notes": ["Within 1.5 eV of the Fermi level the density of states, per eV and atom and averaged over about 0.1 eV, is highest (1.89) at +0.70 eV. It stays above half of that from +0.33 to +1.08 eV. Within 1.5 eV of the Fermi level it is lowest (0.45) at +0.05 eV.", "The remaining notes are on the crystal's structure and ground state.", "Only some starts reach its moments, and DFT often gives such a metal moments that the real one lacks, so this one's may not be real."]}, "run_times": {"this_property": ["Our DFT code, r²SCAN single point with density of states, 4 runs (12 atoms, 1,323-point k-mesh for the density of states, spin-polarised): from 40 s (363 k-points) to 76 s (867 k-points) on 16 vCPUs (AMD EPYC), summing to 3.8 min."]}}